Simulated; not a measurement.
{"material": "amorphous SiO₂/largely crystalline HfO₂ with an oxide layer of 75% Li and 25% Ta", "family": "dipole layers between amorphous silica and largely crystalline hafnia", "design": {"dopant": "Ta", "codopant": "Li", "share": 75}, "added_cations_1e14_per_cm2": {"Li": 5.44, "Ta": 1.81}, "method": "Learned potentials made this structure. NEP89 quenched the two films, and PET-MAD relaxed them, and then, with every mass set to 25 u, melted the middle of the stack at 5000 K, held it at 3200 K for 4.5 ps, cooled it to 1400 K in 9 ps and then to 100 K, and relaxed it. r²SCAN at 500 eV (PAW, Γ point, dipole correction) then relaxed it for up to 12 steps, towards 0.12 eV/Å. Atoms tagged 0 stayed where the potentials put them, and those tagged 2 moved as one body. The undoped stacks' and crystalline oxides' values were calculated beforehand in the DFT code, with the same PAW files. A threshold shift is the vacuum step of a blank, which is the same stack with a layer of HfO₂, less this stack's.", "check_against_measurements": "This method missed its check: for six elements, differences between mean shifts were 0.32 V off, where 0.25 was allowed and predicting no change gives 0.44. That supports a large change's direction, and not its size. The other quantities are unchecked. No measured shift was compared for Li.", "limits": "There is no silicon channel, gate metal or fixed charge, and the layer was put at the interface by hand. The potentials have no explicit long-range electrostatics. PET-MAD's energies favour large dipoles more than r²SCAN's do, so it probably exaggerates differences between layers. The slab's free faces can set its gap. The melt's height is fixed by an assumed volume for each oxide, which the added thickness mostly repeats.", "note": "This is one small glass. Its step scatters from glass to glass by 0.6 to 1.2 V, depending on the layer, so only the mean of many is a prediction. A state's shares are as the DFT code divides it among the atoms, and another division would give other shares.", "zero_of_the_shifts": "The blank only adds HfO₂ to HfO₂, which should shift nothing, yet its vacuum step lies 0.26 ± 0.05 V from that of the stack with no layer, for an unknown cause. So the zero of these shifts is unsure by about that much, and those from the blank were mostly more negative than the measured ones.", "threshold_shift_of_all_cells_V": {"mean": -0.899, "standard_error": 0.077, "cells": 127, "mean_from_the_stack_with_no_layer": -0.644}, "r2SCAN": {"vacuum_step_hafnia_less_silica_eV": -1.89, "slab_gap_eV": 2.887, "highest_filled_state_shares": {"O": 0.92, "Si": 0.05, "Hf": 0.0, "Li": 0.03, "Ta": 0.0}, "lowest_empty_state_shares": {"O": 0.36, "Si": 0.01, "Hf": 0.12, "Li": 0.01, "Ta": 0.5}, "threshold_shift_V": 0.595, "largest_force_left_eV_per_angstrom": 0.215, "dopants": {"Li": {"effective_coordination_number": 2.76, "oxygen_bond_angstrom": 1.915, "share_of_its_oxygens_on_Si": 0.69, "share_of_its_oxygens_on_Hf": 0.44}, "Ta": {"effective_coordination_number": 4.65, "oxygen_bond_angstrom": 1.909, "share_of_its_oxygens_on_Si": 0.22, "share_of_its_oxygens_on_Hf": 0.67}}, "Si_O_Si_bridges": 42, "oxygens_on_one_Si": 12, "O_O_bonds": 0}, "structure_from_the_learned_potentials": {"cell_angstrom": [10.5, 10.5, 28.0], "elements": "O O Si O O O O Si O O O Si O O O Si O Si Si O O O O O O O Si O Si Si O O O Si O O Si O Si O Si O O O O Si O O Si O Si O O O O Si O O Si O O Si Si O O Si Si O Si Si O O O O Hf O O O O O O O O O Hf Hf O Hf Hf O O Hf O Hf O O O Hf O Hf Hf O O O O O O Hf Hf O O O Hf Hf O O Hf O Hf O O Hf O O O Hf O O O O Hf Hf O Hf O O O Hf O O O O Hf Hf Li Li O O O Li O Li Li O O Ta Li O O Ta", "tags": "1000100110000110010010110010011010101111100110011111001110000100111100112212111222122212111221121121212122212211121212112222122111122211211121211111111111111111", "positions_angstrom": [[6.542, 9.145, 9.842], [10.329, 9.98, 5.448], [3.38, 1.358, 6.151], [6.757, 5.049, 8.345], [0.46, 9.16, 10.039], [6.169, 8.656, 5.648], [4.841, 9.188, 7.83], [4.724, 8.905, 11.911], [5.637, 10.088, 12.51], [3.032, 5.545, 5.223], [8.821, 7.913, 5.524], [7.364, 7.682, 6.191], [7.902, 3.769, 6.376], [8.744, 7.78, 10.314], [3.144, 1.834, 10.307], [0.332, 0.782, 6.266], [10.494, 8.426, 7.556], [4.216, 2.068, 9.136], [10.331, 9.633, 8.645], [9.469, 2.91, 8.372], [9.578, 4.05, 10.939], [4.723, 3.605, 8.972], [5.869, 5.2, 10.797], [5.382, 0.885, 9.324], [10.488, 4.592, 6.668], [1.016, 7.548, 5.257], [10.314, 3.395, 9.711], [3.54, 8.05, 5.885], [9.413, 3.357, 6.811], [5.654, 5.876, 12.215], [1.209, 2.121, 14.975], [0.295, 0.471, 7.87], [0.562, 1.997, 10.238], [10.304, 8.426, 5.926], [7.367, 7.924, 15.701], [1.853, 0.997, 5.83], [2.49, 10.078, 13.326], [6.925, 5.699, 13.225], [6.057, 1.17, 12.78], [7.656, 1.177, 12.206], [1.819, 1.641, 11.184], [9.912, 2.078, 5.944], [6.963, 6.157, 5.887], [7.117, 2.984, 9.993], [0.906, 4.51, 9.134], [3.625, 4.202, 5.989], [1.872, 6.428, 7.388], [3.372, 8.784, 12.797], [7.874, 8.55, 9.181], [4.138, 9.264, 10.424], [6.174, 4.153, 9.574], [1.785, 0.21, 11.987], [3.558, 1.579, 7.758], [3.666, 2.724, 5.299], [10.023, 1.749, 13.01], [5.159, 9.766, 9.286], [5.248, 2.295, 12.082], [4.324, 0.111, 5.684], [2.386, 6.914, 5.904], [5.187, 4.408, 6.356], [7.48, 7.823, 7.79], [10.009, 8.44, 11.205], [4.714, 9.126, 6.229], [2.556, 3.998, 7.212], [9.443, 9.719, 12.068], [0.7, 2.732, 13.569], [8.981, 0.495, 12.936], [1.904, 2.726, 12.423], [6.7, 4.818, 6.733], [1.29, 4.928, 7.624], [0.236, 7.318, 12.051], [8.725, 9.908, 8.852], [6.265, 5.763, 22.713], [1.015, 8.517, 20.952], [5.947, 3.424, 17.296], [1.006, 5.789, 20.761], [0.728, 4.387, 16.737], [3.349, 0.701, 14.072], [2.359, 6.259, 14.76], [4.519, 8.519, 20.941], [4.517, 0.544, 20.756], [6.265, 0.513, 22.708], [0.731, 9.742, 17.076], [2.762, 5.764, 22.707], [9.767, 9.637, 21.25], [8.013, 1.8, 22.345], [3.826, 3.358, 14.953], [8.014, 7.049, 22.343], [2.949, 1.675, 15.773], [2.687, 4.566, 19.091], [8.604, 7.321, 18.103], [4.515, 1.802, 22.339], [4.513, 3.268, 20.95], [8.426, 0.803, 18.727], [3.228, 10.304, 16.617], [9.764, 8.202, 22.777], [5.72, 9.775, 16.656], [6.948, 8.426, 17.673], [6.262, 8.204, 22.764], [4.11, 6.029, 18.526], [4.514, 7.054, 22.334], [10.057, 1.924, 18.642], [6.262, 2.954, 22.774], [6.309, 9.866, 19.086], [1.01, 3.265, 20.95], [9.762, 5.76, 22.713], [8.021, 8.514, 20.952], [0.435, 5.621, 15.296], [9.76, 4.384, 21.243], [9.761, 2.952, 22.77], [4.624, 1.912, 17.42], [9.65, 4.541, 19.077], [7.997, 5.593, 18.644], [2.761, 4.385, 21.243], [6.36, 4.178, 19.031], [2.768, 8.204, 22.764], [4.493, 0.072, 18.196], [9.768, 0.511, 22.722], [0.948, 3.629, 18.467], [5.309, 6.43, 15.153], [2.762, 2.953, 22.77], [2.768, 9.636, 21.239], [8.02, 0.538, 20.765], [4.516, 5.789, 20.757], [9.787, 9.902, 19.222], [1.013, 1.8, 22.342], [2.769, 0.512, 22.706], [7.359, 1.887, 17.176], [1.956, 1.994, 17.751], [6.042, 6.79, 18.477], [7.171, 0.38, 15.736], [6.265, 4.385, 21.244], [8.011, 3.261, 20.95], [1.012, 7.051, 22.341], [3.227, 7.424, 17.557], [1.582, 9.207, 14.354], [8.012, 5.788, 20.761], [1.055, 0.369, 18.61], [0.354, 4.292, 13.715], [2.809, 9.946, 19.146], [1.01, 0.542, 20.761], [0.485, 7.301, 16.33], [6.271, 9.637, 21.239], [2.017, 8.544, 16.242], [3.839, 3.125, 12.756], [7.296, 1.218, 9.903], [8.322, 9.963, 17.235], [7.313, 4.928, 16.594], [8.585, 0.034, 14.426], [1.776, 7.594, 13.038], [5.416, 7.459, 12.018], [10.172, 5.445, 11.988], [8.061, 3.198, 11.528], [9.104, 6.004, 14.7], [6.152, 1.394, 14.411], [3.931, 5.247, 14.895], [9.821, 8.524, 17.262], [4.364, 5.175, 13.007], [4.451, 4.812, 16.931], [7.315, 6.204, 15.062]]}, "structure_after_r2SCAN": {"cell_angstrom": [10.5, 10.5, 28.0], "elements": "O O Si O O O O Si O O O Si O O O Si O Si Si O O O O O O O Si O Si Si O O O Si O O Si O Si O Si O O O O Si O O Si O Si O O O O Si O O Si O O Si Si O O Si Si O Si Si O O O O Hf O O O O O O O O O Hf Hf O Hf Hf O O Hf O Hf O O O Hf O Hf Hf O O O O O O Hf Hf O O O Hf Hf O O Hf O Hf O O Hf O O O Hf O O O O Hf Hf O Hf O O O Hf O O O O Hf Hf Li Li O O O Li O Li Li O O Ta Li O O Ta", "tags": "1000100110000110010010110010011010101111100110011111001110000100111100112212111222122212111221121121212122212211121212112222122111122211211121211111111111111111", "positions_angstrom": [[6.495, 9.156, 9.837], [10.329, 9.98, 5.448], [3.38, 1.358, 6.151], [6.757, 5.049, 8.345], [0.416, 9.195, 10.071], [6.169, 8.656, 5.648], [4.841, 9.188, 7.83], [4.557, 8.987, 11.899], [5.625, 10.064, 12.469], [3.032, 5.545, 5.223], [8.821, 7.913, 5.524], [7.364, 7.682, 6.191], [7.902, 3.769, 6.376], [8.69, 7.841, 10.353], [2.993, 1.967, 10.236], [0.332, 0.782, 6.266], [10.494, 8.426, 7.556], [4.173, 2.091, 9.149], [10.331, 9.633, 8.645], [9.469, 2.91, 8.372], [9.473, 4.171, 10.865], [4.723, 3.605, 8.972], [5.811, 5.206, 10.814], [5.339, 0.905, 9.337], [10.488, 4.592, 6.668], [1.016, 7.548, 5.257], [10.248, 3.471, 9.691], [3.54, 8.05, 5.885], [9.413, 3.357, 6.811], [5.406, 5.897, 12.187], [1.123, 2.829, 14.888], [0.295, 0.471, 7.87], [0.403, 2.057, 10.256], [10.304, 8.426, 5.926], [6.725, 8.434, 15.545], [1.853, 0.997, 5.83], [2.344, 10.334, 13.357], [6.627, 5.897, 13.283], [5.961, 1.198, 12.615], [7.575, 1.264, 12.126], [1.699, 1.816, 11.158], [9.912, 2.078, 5.944], [6.963, 6.157, 5.887], [7.102, 3.004, 9.992], [0.895, 4.534, 9.137], [3.625, 4.202, 5.989], [1.872, 6.428, 7.388], [3.256, 9.051, 12.862], [7.838, 8.576, 9.175], [4.04, 9.353, 10.398], [6.152, 4.168, 9.573], [1.689, 0.418, 11.988], [3.558, 1.579, 7.758], [3.666, 2.724, 5.299], [9.904, 1.844, 13.092], [5.117, 9.791, 9.28], [5.056, 2.195, 11.847], [4.324, 0.111, 5.684], [2.386, 6.914, 5.904], [5.187, 4.408, 6.356], [7.48, 7.823, 7.79], [9.929, 8.547, 11.244], [4.714, 9.126, 6.229], [2.556, 3.998, 7.212], [9.371, 9.842, 12.08], [0.445, 3.06, 13.428], [8.851, 0.593, 12.956], [1.7, 2.987, 12.334], [6.7, 4.818, 6.733], [1.29, 4.928, 7.624], [0.125, 7.442, 12.141], [8.712, 9.915, 8.836], [5.611, 6.087, 22.624], [0.361, 8.841, 20.864], [5.366, 3.606, 17.053], [0.352, 6.113, 20.673], [-0.028, 4.713, 16.632], [3.081, 1.033, 14.13], [1.99, 6.178, 14.546], [3.865, 8.843, 20.852], [3.863, 0.868, 20.667], [5.611, 0.837, 22.62], [0.116, 10.01, 17.006], [2.108, 6.088, 22.618], [9.114, 9.961, 21.162], [7.359, 2.124, 22.257], [4.068, 3.477, 15.224], [7.36, 7.373, 22.254], [2.629, 2.027, 15.839], [2.018, 4.916, 18.992], [7.976, 7.502, 17.796], [3.861, 2.126, 22.251], [3.86, 3.592, 20.862], [7.767, 1.116, 18.611], [2.659, 10.687, 16.632], [9.111, 8.526, 22.689], [5.091, 10.036, 16.661], [6.334, 8.712, 17.65], [5.609, 8.528, 22.676], [3.516, 6.319, 18.48], [3.86, 7.378, 22.246], [9.395, 2.246, 18.498], [5.608, 3.278, 22.686], [5.737, 10.164, 19.045], [0.357, 3.589, 20.861], [9.108, 6.084, 22.624], [7.367, 8.838, 20.864], [-0.0, 5.856, 15.101], [9.106, 4.708, 21.154], [9.107, 3.276, 22.682], [4.03, 2.212, 17.606], [9.001, 4.842, 19.014], [7.333, 5.832, 18.534], [2.107, 4.709, 21.154], [5.742, 4.442, 18.862], [2.114, 8.527, 22.675], [3.902, 0.344, 18.241], [9.114, 0.835, 22.633], [0.287, 3.96, 18.347], [4.824, 6.743, 15.0], [2.108, 3.277, 22.681], [2.114, 9.96, 21.15], [7.366, 0.862, 20.676], [3.862, 6.113, 20.669], [9.149, 10.257, 19.156], [0.359, 2.124, 22.253], [2.115, 0.836, 22.618], [6.701, 2.038, 16.968], [1.322, 2.34, 17.646], [5.459, 7.094, 18.492], [6.706, 0.309, 15.537], [5.611, 4.709, 21.156], [7.357, 3.584, 20.862], [0.358, 7.375, 22.253], [2.758, 7.832, 17.584], [1.39, 9.459, 14.336], [7.358, 6.112, 20.672], [0.399, 0.704, 18.505], [-0.188, 4.544, 13.49], [2.138, 10.264, 19.078], [0.356, 0.866, 20.672], [0.183, 7.53, 16.142], [5.617, 9.961, 21.151], [1.545, 8.915, 16.277], [3.785, 3.052, 12.74], [7.327, 1.252, 9.794], [7.751, 10.195, 17.205], [6.734, 5.243, 16.456], [8.347, 0.125, 14.411], [1.678, 7.764, 13.083], [5.033, 7.452, 11.942], [10.004, 5.622, 11.826], [8.037, 3.236, 11.501], [8.674, 6.52, 14.742], [5.962, 1.525, 14.216], [3.64, 5.388, 14.841], [9.251, 8.691, 16.922], [4.177, 5.098, 12.977], [3.862, 5.193, 16.877], [6.886, 6.61, 15.045]]}, "run_times": ["melt and quench of 2 cells with the learned potential PET-MAD, 64 runs (160 atoms): 2,686 to 5,239 s each on 4 vCPUs (AMD EPYC, Intel Xeon).", "r²SCAN relaxation, 127 runs (160 atoms): 99 to 911 s each on 16 vCPUs (AMD EPYC, Intel Xeon).", "HSE06 single point, 3 runs (160 atoms): 622 to 738 s each on 16 vCPUs (Intel Xeon)."]}